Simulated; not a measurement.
{"material": "amorphous Si₀.₇P₀.₃O₂.₁₅ on monolayer WSe₂", "family": "amorphous insulators on monolayer channels", "design": {"channel": "WSe2", "host": "Si", "guest": "P", "share": 0.3, "nitrogen": 0}, "what": "one periodic stack of amorphous Si₀.₇P₀.₃O₂.₁₅ and monolayer WSe₂, with two interfaces", "formula": "W12H8O90P12Se24Si28", "method": "A stack is periodic, with one perfect trigonal prismatic sheet of 12 formula units between the two faces of a film of the insulator. The film was melted and quenched alone by the learned potential PET-MAD, with every mass set to 25 u, and four hydrogens on each face, which extra anions balance (two H₂O in an oxide). Restraints kept it within 21 Å, the anions apart, and each hydrogen on an anion near its face. That potential, with D3's dispersion, laid the sheet on the film and set the stack's height. Then r²SCAN+rVV10 relaxed its atoms for up to about eight steps at Γ, and r²SCAN at one other k-point lined up the sheet and the film's middle by the potentials at their atoms. The insulator's edges are medians over 6 cells of the glass alone, which PET-MAD quenched and r²SCAN relaxed. They are from PBE0 with 1/ε∞ of exact exchange, in one snapshot of PET-MAD's zero-point and 300 K vibrations. The sheet is cut from the 2H crystal, as r²SCAN+rVV10 relaxes that. Its edges are the free sheet's in HSE06, each moved as spin–orbit coupling moves r²SCAN's. The code is our DFT code, but for the crystal, the spin–orbit shifts and the glass's ε∞, which are VASP's.", "check_against_measurements": {"summary": "This method failed its check, against 20 barriers for holes by photoemission on MoS₂ and WS₂ of one or more layers. A change of insulator was 1.31 eV off (root mean square), where 0.5 was allowed and predicting no change gives 1.28. The values were 1.0 eV off, and the worst, one each of TiO₂ and ZnO, 2.5 eV. Three changes of channel on silica were 0.95 eV off, against 0.57. Six conduction edges by internal photoemission were from 0.4 eV too low to 1.4 eV too high. These figures are from before hydrogen was tethered to the anions in the melt. The channel's gap, which the barrier for electrons subtracts, is unchecked, as are the density, the permittivity and the bonds.", "properties": {}}, "caveats": ["The barriers rest on the dipoles of the film's faces, which the potential and the assumed amount of hydrogen set, and the standard errors leave that out. The potential feels no long-range field, and nothing keeps a film unpolarised. So a stack's barriers are for the film's middle, between faces whose own can differ by 2 eV. An insulator that is grown on a sheet may meet it quite differently, and its screening of the sheet's gap isn't included.", "A stack has a gap if r²SCAN gives it over 0.3 eV at its one k-point. The others are averaged in, and the mean is unsound if they are the majority.", "By our own rule, a cell is partly crystallised if its cations' strongest Bragg peak is over half a perfect crystal's. Glassy ones have 0.15 to 0.4 of it, and some lie between.", "The hybrid's gaps of these glasses can miss those of real films by about 2 eV either way. Silica's is 9.9 eV against a measured 8.9 (Afanas'ev and Stesmans, 2000).", "The quick quench leaves defects in some films, such as molecules of water, or silicon with under four anions."], "against_photoemission": "This very pair wasn't compared. In the check's SiO₂ on multilayer WSe₂, the insulator's conduction edge over the channel's valence edge is 0.41 eV below one group's measured value. This design may miss by another amount.", "this_stack": {"electron_barrier_ev": 3.921, "hole_barrier_ev": 3.686, "r2scan_gap_at_one_k_point_ev": 0.111}, "mean_of_all_stacks": {"electron_barrier_ev": 2.41, "hole_barrier_ev": 5.197, "percent_with_a_gap": 68.75}, "partly_crystallised": false, "strongest_bragg_peak_of_the_cations": 0.249, "closest_pair_across_without_hydrogen": {"atoms": "Se–O", "angstrom": 2.82}, "hydrogens_on_no_anion": 0, "oxygens_with_two_or_more_hydrogens": 0, "silicons_with_under_four_anions": 0, "quench_ps": 13.8, "structure_from_learned_potential": {"lattice_angstrom": [[11.424, 0.0, 0.0], [-5.712, 9.894, 0.0], [0.0, 0.0, 26.343]], "sites_fractional": [["W", 0.1536, 0.6626, 0.0557], ["Se", 0.8192, 0.3287, 0.9943], ["Se", 0.8199, 0.33, 0.119], ["W", 0.3195, 0.9966, 0.0562], ["Se", 0.9862, 0.6617, 0.9927], ["Se", 0.9863, 0.6633, 0.1185], ["W", 0.1522, 0.1624, 0.0559], ["Se", 0.8201, 0.8299, 0.9918], ["Se", 0.8191, 0.8304, 0.1185], ["W", 0.3204, 0.4966, 0.0567], ["Se", 0.9868, 0.1641, 0.9924], ["Se", 0.985, 0.1618, 0.1188], ["W", 0.4849, 0.8294, 0.0545], ["Se", 0.1551, 0.4961, 0.9939], ["Se", 0.1534, 0.4968, 0.1198], ["W", 0.486, 0.3298, 0.0562], ["Se", 0.1534, 0.9966, 0.9927], ["Se", 0.152, 0.9959, 0.119], ["W", 0.6535, 0.6636, 0.0554], ["Se", 0.3194, 0.3295, 0.9932], ["Se", 0.3188, 0.329, 0.1194], ["W", 0.8196, 0.9962, 0.0548], ["Se", 0.4857, 0.6619, 0.9923], ["Se", 0.4876, 0.6649, 0.1185], ["W", 0.6513, 0.163, 0.0561], ["Se", 0.3182, 0.83, 0.9921], ["Se", 0.3195, 0.8286, 0.1185], ["W", 0.8193, 0.4961, 0.0559], ["Se", 0.4861, 0.1633, 0.9924], ["Se", 0.4854, 0.1642, 0.1194], ["W", 0.9859, 0.8299, 0.0555], ["Se", 0.6531, 0.4955, 0.9926], ["Se", 0.6527, 0.4972, 0.1186], ["W", 0.9874, 0.3299, 0.0563], ["Se", 0.6532, 0.9981, 0.9918], ["Se", 0.6507, 0.9944, 0.1167], ["O", 0.4949, 0.8098, 0.4945], ["O", 0.9249, 0.181, 0.6644], ["P", 0.8247, 0.0884, 0.8464], ["O", 0.9024, 0.9642, 0.279], ["Si", 0.6966, 0.6845, 0.5965], ["O", 0.6155, 0.7256, 0.6372], ["O", 0.0676, 0.9612, 0.3448], ["O", 0.1011, 0.4448, 0.6495], ["O", 0.6085, 0.93, 0.6165], ["O", 0.6875, 0.0465, 0.8146], ["Si", 0.2517, 0.3547, 0.3155], ["O", 0.5603, 0.2685, 0.3531], ["O", 0.166, 0.8399, 0.483], ["O", 0.2549, 0.0657, 0.5862], ["P", 0.4021, 0.6764, 0.5266], ["P", 0.4842, 0.258, 0.787], ["O", 0.6746, 0.5233, 0.3913], ["O", 0.7153, 0.1871, 0.6216], ["Si", 0.2957, 0.9681, 0.4575], ["O", 0.4709, 0.5308, 0.417], ["O", 0.9948, 0.4318, 0.9091], ["P", 0.0976, 0.2507, 0.5526], ["O", 0.4103, 0.9926, 0.2233], ["Si", 0.8987, 0.3574, 0.4326], ["O", 0.4775, 0.4969, 0.2144], ["O", 0.1198, 0.0652, 0.8603], ["O", 0.2549, 0.643, 0.511], ["Si", 0.8886, 0.592, 0.5838], ["O", 0.8148, 0.9752, 0.4793], ["O", 0.1106, 0.2452, 0.3425], ["O", 0.7535, 0.0256, 0.2174], ["O", 0.8939, 0.193, 0.2925], ["O", 0.7661, 0.3626, 0.4163], ["Si", 0.618, 0.0604, 0.5872], ["O", 0.7792, 0.3013, 0.7924], ["Si", 0.2085, 0.1622, 0.8144], ["P", 0.7406, 0.9521, 0.37], ["Si", 0.211, 0.1251, 0.7024], ["O", 0.0614, 0.6055, 0.7095], ["O", 0.4078, 0.9331, 0.4348], ["O", 0.8567, 0.2214, 0.4642], ["Si", 0.6076, 0.4291, 0.5453], ["O", 0.9867, 0.6806, 0.5366], ["O", 0.7162, 0.5578, 0.2411], ["Si", 0.1496, 0.4908, 0.4873], ["O", 0.8852, 0.5203, 0.8418], ["Si", 0.8138, 0.038, 0.2725], ["O", 0.3147, 0.0581, 0.322], ["O", 0.7035, 0.7137, 0.4576], ["O", 0.8686, 0.3761, 0.6832], ["O", 0.4198, 0.7192, 0.5833], ["Si", 0.0255, 0.5198, 0.8572], ["Si", 0.7431, 0.3811, 0.8347], ["O", 0.8399, 0.971, 0.8597], ["O", 0.1958, 0.2975, 0.8102], ["O", 0.0949, 0.0033, 0.6619], ["O", 0.524, 0.1427, 0.784], ["O", 0.7407, 0.7962, 0.5519], ["O", 0.6604, 0.1958, 0.2201], ["O", 0.3864, 0.7042, 0.4037], ["O", 0.18, 0.8411, 0.6288], ["O", 0.369, 0.2073, 0.8282], ["Si", 0.8026, 0.8336, 0.4956], ["Si", 0.9146, 0.8712, 0.3231], ["O", 0.1788, 0.8142, 0.351], ["O", 0.2178, 0.4609, 0.439], ["Si", 0.3964, 0.1209, 0.5566], ["O", 0.6854, 0.2955, 0.8868], ["P", 0.513, 0.1351, 0.2265], ["O", 0.9572, 0.8589, 0.4951], ["O", 0.2394, 0.0179, 0.41], ["O", 0.961, 0.5878, 0.246], ["O", 0.597, 0.4542, 0.4854], ["Si", 0.4732, 0.8384, 0.4354], ["O", 0.7001, 0.1281, 0.7178], ["P", 0.0072, 0.7542, 0.4851], ["O", 0.9363, 0.1579, 0.5511], ["Si", 0.8057, 0.215, 0.6726], ["O", 0.9361, 0.1806, 0.8065], ["O", 0.9776, 0.5508, 0.6175], ["O", 0.4401, 0.2873, 0.7387], ["O", 0.1131, 0.3909, 0.5343], ["P", 0.2068, 0.9782, 0.6373], ["O", 0.359, 0.3056, 0.3286], ["O", 0.1336, 0.2705, 0.6082], ["Si", 0.8251, 0.1079, 0.5066], ["O", 0.6107, 0.3857, 0.8115], ["O", 0.303, 0.4982, 0.3436], ["O", 0.2293, 0.3586, 0.2556], ["Si", 0.0895, 0.2973, 0.6704], ["O", 0.5866, 0.5341, 0.5795], ["Si", 0.9648, 0.2296, 0.348], ["O", 0.4768, 0.2288, 0.2574], ["Si", 0.0737, 0.3212, 0.7902], ["O", 0.943, 0.6734, 0.4399], ["O", 0.6264, 0.915, 0.4074], ["O", 0.6364, 0.7197, 0.259], ["O", 0.0123, 0.4814, 0.4657], ["P", 0.5147, 0.7818, 0.634], ["P", 0.0119, 0.5037, 0.6699], ["P", 0.1976, 0.9491, 0.3563], ["O", 0.0718, 0.3391, 0.7312], ["O", 0.1723, 0.0801, 0.761], ["O", 0.6823, 0.0704, 0.5316], ["Si", 0.4283, 0.2179, 0.3184], ["O", 0.8643, 0.0901, 0.382], ["O", 0.4975, 0.2797, 0.5618], ["O", 0.9648, 0.3494, 0.3783], ["O", 0.433, 0.757, 0.6787], ["Si", 0.6711, 0.1488, 0.7756], ["O", 0.4709, 0.0421, 0.5788], ["O", 0.1402, 0.6734, 0.8715], ["O", 0.7953, 0.4647, 0.3211], ["O", 0.1644, 0.2024, 0.5181], ["O", 0.3184, 0.0793, 0.6772], ["Si", 0.7003, 0.4064, 0.3711], ["O", 0.0785, 0.4511, 0.8169], ["Si", 0.3446, 0.5456, 0.4018], ["P", 0.5764, 0.5542, 0.258], ["O", 0.6889, 0.9612, 0.3166], ["O", 0.797, 0.8538, 0.3666], ["O", 0.7608, 0.4605, 0.5579], ["O", 0.8276, 0.1759, 0.8907], ["Si", 0.8406, 0.5828, 0.2794], ["O", 0.8848, 0.7262, 0.3073], ["O", 0.2045, 0.2579, 0.6903], ["O", 0.3689, 0.0883, 0.4966], ["O", 0.8304, 0.6788, 0.6133], ["Si", 0.6113, 0.5564, 0.4407], ["O", 0.4276, 0.5666, 0.5144], ["H", 0.3133, 0.4079, 0.2356], ["H", 0.9741, 0.6248, 0.2122], ["H", 0.7205, 0.0898, 0.2122], ["H", 0.5627, 0.7379, 0.2557], ["H", 0.7283, 0.2393, 0.8927], ["H", 0.0207, 0.0246, 0.8591], ["H", 0.9437, 0.3327, 0.9029], ["H", 0.1651, 0.7396, 0.8451]]}, "structure_after_r2scan": {"lattice_angstrom": [[11.424, 0.0, 0.0], [-5.712, 9.894, 0.0], [0.0, 0.0, 26.343]], "sites_fractional": [["W", 0.1419, 0.6542, 0.0516], ["Se", 0.8085, 0.3222, 0.9897], ["Se", 0.8097, 0.3221, 0.1156], ["W", 0.3085, 0.9879, 0.0522], ["Se", 0.9751, 0.6553, 0.9885], ["Se", 0.9758, 0.6555, 0.1152], ["W", 0.1411, 0.1538, 0.0517], ["Se", 0.8084, 0.8212, 0.9881], ["Se", 0.8086, 0.8231, 0.1153], ["W", 0.3107, 0.4885, 0.053], ["Se", 0.976, 0.1556, 0.9877], ["Se", 0.9749, 0.1547, 0.1151], ["W", 0.4737, 0.8219, 0.0509], ["Se", 0.1454, 0.4886, 0.9892], ["Se", 0.1422, 0.4886, 0.1158], ["W", 0.4753, 0.3239, 0.0525], ["Se", 0.1418, 0.9877, 0.9883], ["Se", 0.1418, 0.9884, 0.1156], ["W", 0.6419, 0.6543, 0.0523], ["Se", 0.3087, 0.322, 0.9886], ["Se", 0.3076, 0.3207, 0.1159], ["W", 0.8095, 0.9889, 0.0511], ["Se", 0.4755, 0.654, 0.9884], ["Se", 0.4765, 0.657, 0.1154], ["W", 0.642, 0.1547, 0.0521], ["Se", 0.3075, 0.8221, 0.9877], ["Se", 0.3079, 0.8205, 0.1151], ["W", 0.8092, 0.4887, 0.052], ["Se", 0.4753, 0.1562, 0.989], ["Se", 0.4758, 0.1563, 0.1154], ["W", 0.975, 0.8227, 0.0522], ["Se", 0.642, 0.4884, 0.9883], ["Se", 0.6429, 0.489, 0.1155], ["W", 0.9761, 0.3225, 0.0519], ["Se", 0.642, 0.9892, 0.9874], ["Se", 0.6402, 0.9867, 0.1137], ["O", 0.5007, 0.8134, 0.4989], ["O", 0.9295, 0.1807, 0.664], ["P", 0.8198, 0.1086, 0.8544], ["O", 0.9028, 0.9577, 0.2819], ["Si", 0.6965, 0.6766, 0.6002], ["O", 0.6135, 0.7199, 0.6391], ["O", 0.0653, 0.9529, 0.3488], ["O", 0.1086, 0.4461, 0.6542], ["O", 0.6232, 0.9263, 0.6093], ["O", 0.6846, 0.06, 0.8198], ["Si", 0.2561, 0.3583, 0.3161], ["O", 0.5583, 0.2654, 0.357], ["O", 0.1642, 0.8302, 0.4828], ["O", 0.2639, 0.0724, 0.5905], ["P", 0.4074, 0.6767, 0.5295], ["P", 0.4782, 0.2593, 0.7843], ["O", 0.6818, 0.5207, 0.3945], ["O", 0.7146, 0.1815, 0.6241], ["Si", 0.2959, 0.9616, 0.4601], ["O", 0.4738, 0.5185, 0.4198], ["O", 0.9901, 0.4839, 0.9051], ["P", 0.0997, 0.2506, 0.5551], ["O", 0.3973, 0.9874, 0.222], ["Si", 0.9072, 0.3551, 0.4327], ["O", 0.4801, 0.4825, 0.21], ["O", 0.1271, 0.0776, 0.865], ["O", 0.2605, 0.642, 0.5126], ["Si", 0.8961, 0.595, 0.5894], ["O", 0.8133, 0.9709, 0.4832], ["O", 0.1152, 0.2419, 0.3413], ["O", 0.7487, 0.0067, 0.2187], ["O", 0.8937, 0.1865, 0.2926], ["O", 0.7701, 0.3539, 0.4174], ["Si", 0.6233, 0.0599, 0.5869], ["O", 0.7772, 0.3091, 0.7897], ["Si", 0.2095, 0.1735, 0.8178], ["P", 0.7428, 0.9496, 0.3717], ["Si", 0.2451, 0.1563, 0.7083], ["O", 0.0632, 0.5994, 0.7151], ["O", 0.408, 0.9272, 0.4369], ["O", 0.8709, 0.2197, 0.4637], ["Si", 0.6174, 0.4259, 0.5486], ["O", 0.9921, 0.6876, 0.5423], ["O", 0.7168, 0.5422, 0.2422], ["Si", 0.154, 0.4889, 0.4898], ["O", 0.8832, 0.5421, 0.8278], ["Si", 0.8133, 0.0304, 0.2736], ["O", 0.311, 0.0603, 0.3243], ["O", 0.7044, 0.7126, 0.4588], ["O", 0.8715, 0.3742, 0.684], ["O", 0.4188, 0.7151, 0.5866], ["Si", 0.0236, 0.547, 0.8475], ["Si", 0.7423, 0.402, 0.8257], ["O", 0.8263, 0.9922, 0.8759], ["O", 0.1955, 0.3081, 0.8156], ["O", 0.1121, 0.0354, 0.6672], ["O", 0.5216, 0.1487, 0.7807], ["O", 0.7435, 0.7847, 0.5541], ["O", 0.6556, 0.1792, 0.2188], ["O", 0.3972, 0.6999, 0.4086], ["O", 0.1599, 0.8469, 0.6342], ["O", 0.3738, 0.2199, 0.8284], ["Si", 0.8037, 0.8295, 0.4981], ["Si", 0.9137, 0.8646, 0.3261], ["O", 0.1853, 0.8147, 0.3524], ["O", 0.2239, 0.4558, 0.443], ["Si", 0.4009, 0.1154, 0.5597], ["O", 0.6815, 0.3312, 0.8801], ["P", 0.5106, 0.1244, 0.2282], ["O", 0.9597, 0.8578, 0.4955], ["O", 0.2425, 0.0154, 0.4126], ["O", 0.9641, 0.5792, 0.2509], ["O", 0.6081, 0.4547, 0.4889], ["Si", 0.4789, 0.8372, 0.4391], ["O", 0.7059, 0.1261, 0.7201], ["P", 0.006, 0.7492, 0.4888], ["O", 0.9385, 0.1573, 0.5536], ["Si", 0.8099, 0.2126, 0.6741], ["O", 0.9347, 0.1822, 0.8135], ["O", 0.9888, 0.5561, 0.6219], ["O", 0.4164, 0.2746, 0.7364], ["O", 0.1141, 0.3915, 0.5377], ["P", 0.2068, 0.99, 0.6428], ["O", 0.3685, 0.3131, 0.3244], ["O", 0.1376, 0.2697, 0.6103], ["Si", 0.8304, 0.1091, 0.5081], ["O", 0.6074, 0.3963, 0.798], ["O", 0.3059, 0.4959, 0.3476], ["O", 0.2306, 0.3713, 0.257], ["Si", 0.0948, 0.2965, 0.673], ["O", 0.5885, 0.525, 0.5834], ["Si", 0.9689, 0.2257, 0.3477], ["O", 0.4846, 0.2233, 0.2604], ["Si", 0.0682, 0.3225, 0.7938], ["O", 0.9342, 0.6588, 0.4465], ["O", 0.6311, 0.9175, 0.4098], ["O", 0.6504, 0.7193, 0.2434], ["O", 0.0192, 0.4806, 0.4658], ["P", 0.5236, 0.7877, 0.6341], ["P", 0.0168, 0.5022, 0.6737], ["P", 0.1993, 0.9473, 0.3591], ["O", 0.0617, 0.3229, 0.7344], ["O", 0.175, 0.0956, 0.764], ["O", 0.6888, 0.0844, 0.5307], ["Si", 0.4305, 0.2172, 0.3199], ["O", 0.8697, 0.0865, 0.3822], ["O", 0.5113, 0.273, 0.5624], ["O", 0.9712, 0.347, 0.3778], ["O", 0.4513, 0.7847, 0.6794], ["Si", 0.6716, 0.1542, 0.7762], ["O", 0.4715, 0.0316, 0.5807], ["O", 0.1423, 0.7023, 0.8517], ["O", 0.7939, 0.4563, 0.3233], ["O", 0.1665, 0.2046, 0.5194], ["O", 0.327, 0.0798, 0.6813], ["Si", 0.7019, 0.4006, 0.3742], ["O", 0.0686, 0.4527, 0.8175], ["Si", 0.3507, 0.5401, 0.4059], ["P", 0.5852, 0.5567, 0.2504], ["O", 0.6895, 0.9558, 0.3183], ["O", 0.7955, 0.8479, 0.369], ["O", 0.7717, 0.4626, 0.562], ["O", 0.8258, 0.2127, 0.8918], ["Si", 0.8419, 0.5752, 0.2821], ["O", 0.8791, 0.7189, 0.3082], ["O", 0.2261, 0.2825, 0.6922], ["O", 0.3661, 0.0795, 0.5], ["O", 0.8303, 0.6739, 0.6194], ["Si", 0.6172, 0.5533, 0.4438], ["O", 0.4378, 0.5708, 0.5166], ["H", 0.3104, 0.4093, 0.2349], ["H", 0.0068, 0.6427, 0.2238], ["H", 0.7162, 0.0698, 0.2108], ["H", 0.5856, 0.7343, 0.2248], ["H", 0.7249, 0.2779, 0.8901], ["H", 0.0295, 0.0415, 0.8661], ["H", 0.9429, 0.3844, 0.9026], ["H", 0.1715, 0.7525, 0.8205]]}, "definitions": "The barrier for holes is the channel's valence edge less the insulator's, and that for electrons is the insulator's conduction edge less the channel's. By our own rule, the glass's valence edge passes over one filled level for every 20 anions, which in oxides usually puts it 0.2 to 0.7 eV under the highest, and with nitrogen can put it further. Its conduction edge passes over up to as many empty levels that are spread over fewer than ten atoms.", "run_times": ["r²SCAN and HSE06 on the channel in our DFT code, 2 runs (3 to 12 atoms): 24 to 45 s each on 16 vCPUs (AMD EPYC, Intel Xeon).", "melt, quench and vibrations of the glass with PET-MAD, 6 runs (107 atoms): 1,689 to 2,292 s each on 4 vCPUs (AMD EPYC).", "r²SCAN relaxation of the glass in our DFT code, 6 runs (107 atoms): 137 to 376 s each on 16 vCPUs (AMD EPYC).", "levels of the glass in our DFT code, once with HSE06 and twice with dielectric-dependent PBE0, 6 runs (107 atoms): 205 to 397 s each on 16 vCPUs (AMD EPYC, Intel Xeon).", "melt and quench of the film with PET-MAD, 16 runs (138 atoms): 915 to 2,946 s each on 4 vCPUs (AMD EPYC, Intel Xeon).", "relaxation of the sheet on the film with PET-MAD and D3, 16 runs (174 atoms): 350 to 771 s each on 4 vCPUs (AMD EPYC).", "r²SCAN+rVV10 relaxation of the stack in our DFT code, 16 runs (174 atoms): 78 to 376 s each on 16 vCPUs (AMD EPYC, Intel Xeon)."]}